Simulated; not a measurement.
{"formula": "KLiThTe3", "space_group": "P2_1/m", "property": "orbital make-up of the electronic states", "method": {"name": "r²SCAN+rVV10, with Löwdin's projections of the states", "program": "our DFT code", "known_error": "In our tests on 61 crystals, our DFT code and VASP agreed within 0.05 eV on a centre and 1 point on a share nine times in ten, but another choice of orbitals often changes a share by 10 to 60% of itself, and typically moves a centre by 0.1 eV, or by 0.3 for an early metal's d and 0.7 for a metal's p."}, "notes": ["Our DFT code projects the states on free atoms' orbitals, made orthogonal by Löwdin's method, and our own script averages over energy, so counts and shares are approximate.", "A shell's centre is the mean energy of the middle 80% of its filled states, over all its element's atoms, and its marks are the means around their 10% and 90% points. Its count includes its share of the bonds, so a formally empty shell has one too.", "Energies are from the valence-band top, and states are counted down to −12 eV, or −17 for K 3p, Th 6d, Te 5s and Te 5p. A shell may have gaps between its marks, so its centre is a mean and needn't be a level. Weight in a distant band can pull a mark far out, and the centre too.", "The shares of the highest filled and the lowest empty state are means over any states that are degenerate with them. Those within 0.3 eV can differ, since a flatter band nearby can outweigh that state.", "In reality the 5f states of Th are much changed by spin–orbit coupling and by correlation, which are left out, so their figures are only a rough guide.", "The rest of the states lies in shells that aren't named, such as most elements' outer s, or in no orbital, as between the atoms. Most metals' empty p shells aren't projected on, so their neighbours' counts and shares take in part of that weight.", "The d shell of Th is wide enough to take in part of the neighbours' states, so its weight in the filled states can be too high.", "The f shell of Th is empty in the free atom, so its count is mixed in from other states, and its weight in the filled states depends much on the projection.", "r²SCAN puts the empty f levels of Th too low, so their share of the lowest empty states can be too high.", "These states are calculated without spin–orbit coupling, which would split Te 5p, Th 5f and Th 6d.", "The remaining notes are on the crystal's structure and ground state.", "The gap in r²SCAN+rVV10 is typically 20 to 30% too narrow, by our tests.", "With spin–orbit coupling a gap in r²SCAN+rVV10 is usually too narrow, so it needn't be nearer the real one than the gap without."], "values": {"filled_shells": {"K 3p": {"electrons_per_atom": 6.0, "centre_eV": -13.52, "lower_mark_eV": -13.6, "upper_mark_eV": -13.5}, "Th 6d": {"electrons_per_atom": 2.4, "centre_eV": null, "lower_mark_eV": null, "upper_mark_eV": -0.9}, "Th 5f": {"electrons_per_atom": 0.6, "centre_eV": -0.81, "lower_mark_eV": -3.1, "upper_mark_eV": -0.2}, "Te 5s": {"electrons_per_atom": 1.7, "centre_eV": -9.74, "lower_mark_eV": -10.2, "upper_mark_eV": -8.9}, "Te 5p": {"electrons_per_atom": 4.7, "centre_eV": -1.32, "lower_mark_eV": -2.5, "upper_mark_eV": -0.4}}, "shares_within_0.3_eV_of_the_valence_band_top_percent": {"Te 5p": 87, "Th 5f": 8, "Th 6d": 3, "the rest": 2}, "shares_within_0.3_eV_of_the_conduction_band_bottom_percent": {"Th 6d": 68, "Te 5p": 11, "Th 5f": 9, "Te 5s": 1, "the rest": 11}, "shares_of_the_highest_filled_state_percent": {"Te 5p": 89, "Th 5f": 9, "the rest": 2}, "shares_of_the_lowest_empty_state_percent": {"Th 6d": 71, "Te 5p": 9, "Th 5f": 4, "Te 5s": 1, "the rest": 15}}, "structure": {"cell": {"a": 9.561, "b": 4.576, "c": 10.078, "beta": 104.34}, "sites": [["K", "2e", 0.1966, 0.25, 0.2493], ["Li", "2e", 0.0809, 0.25, 0.5902], ["Th", "2e", 0.68, 0.25, 0.1617], ["Te", "2e", 0.1105, 0.25, 0.8731], ["Te", "2e", 0.5495, 0.25, 0.8352], ["Te", "2e", 0.7841, 0.25, 0.4722]], "relaxed_in": "r²SCAN+rVV10", "starting_structure": "a calculated one from the Alexandria database"}, "ground_state": {"method": "r²SCAN+rVV10", "program": "our DFT code", "energy_above_hull_meV_per_atom": 15, "magnetic_order": "none"}, "notes_on_the_results": {"notes": ["Part of Th 6d lies far down, among the s bands, which pull its lower mark down to −8.7 eV, and can pull its centre too, which comes out at −2.41 eV, so neither is given as a value.", "The highest energy at which K 3p holds most of the states is −13.44 eV, and the next band begins 2.85 eV above that."]}, "run_times": {"this_property": ["Our DFT code, r²SCAN+rVV10 single point with density of states (12 atoms, 54 k-points, 432-point k-mesh for the density of states): 54 s on 16 vCPUs (Intel Xeon)."]}}